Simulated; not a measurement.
{"what": "Modifying a surface, as before an etch: added F, on bare InP(110)", "coverage": "2 F atoms in the cell, which is 1.4 per nm², or 1/3 for each (1×1) cell of the unreconstructed face", "series": "The coverage changes, through 2, 4, 6, 8, 12, 16, 18, 24 and 30 in the cell.", "method": "Plane-wave PAW DFT in our DFT code, with a smooth cutoff centred on 570 eV, a Γ-centred 3×3 mesh, a dipole correction, and Gaussian smearing of 0.02 eV, extrapolated to zero. Slabs and gases were relaxed in r²SCAN+rVV10. RPBE, rev-vdW-DF2 and HSE06 are single points on the r²SCAN+rVV10 structures and lattice, and of those only rev-vdW-DF2 has dispersion. The cell keeps the untreated lattice, so a modified layer can be strained. Energies have no zero-point, thermal or spin–orbit terms, and none is a barrier. Each slab's energy had a search for lower electronic states, spin-polarised ones included (a lighter one in HSE06). Each gas is the lowest of a few shapes, in each functional's own lowest spin, which needn't be the measured ground state.", "starting_surface": "In₃₀P₃₀, over 147.0 Å². The slab was cut from the bulk crystal, with 5 atomic layers and a bare, relaxed back. The lowest 2 are held.", "search": "Basin hopping with short anneals, on the learned potentials PET-MAD-XS and PET-MAD-S (1.6), which have no spin, tried 4,895 structures, with the added atoms on the surface, in its bonds and beneath it. The lowest structures on like materials and with other added elements were also tried here, first on a learned potential. The structure shown was missed by this coverage's own search, and made from the lowest with another element in the added one's place. The surface's own atoms could move, but none was added or lost. A structure didn't count if a molecule had come off, if two like added atoms had bonded, if one lay among the held atoms, or if it stood over 6 Å above the starting top. DFT calculated 17 of them and relaxed 13, with PET-MAD-S choosing the optimiser's steps. The lowest in this cell needn't be the real surface's form, nor one that it can reach.", "known_errors": "This kind's check against measurements passed for structures, and missed for energies and levels. In r²SCAN+rVV10, 25 bond lengths of adatoms on metals, Si and Ge were off by a mean 1.3% (0.03 Å), and the commonest site was right in all 30 layers, though for I on Ni(100) the lowest structure was a rebuilt one, and not the measured overlayer. It overbound H, O, Cl and I on metals by a mean 12% of the bond to the free atom (0.41 eV in 14 cases, against a mark of 8%), and by 28% in the four with a halogen. On those 14, rev-vdW-DF2 erred by 12% and RPBE by 5%. They take the lowest calculated coverage, which can be below the measured one. In r²SCAN+rVV10, eight changes of a work function, ionisation energy or electron affinity were off by a mean 38% (0.51 eV, against a mark of 25%), and 11 of 12 measured signs were right. The largest error was 87% (2.6 eV), for O on diamond, where the search found a rebuilt layer that the real surface needn't have. No binding energy was checked on a semiconductor. Against nine measured enthalpies of reactions among main-group gases, the bare electronic energies were off by a mean 2% (0.16 eV) in r²SCAN+rVV10, 8% in RPBE, 5% in rev-vdW-DF2 and 2% in HSE06. Against four of tungsten's fluorides, which also lack spin–orbit coupling, r²SCAN+rVV10 overbound by a mean 7% (0.9 eV). Removal energies haven't been checked against measurements, and aren't etch rates. They can jump by several eV between coverages, with how well the hole heals. Of about 1,600 whose remaining atoms another calculation also reached, a fifth were over 10% lower with the rest in its lowest known form. RPBE's removal energies can be far below the others'. In one test each on Si, TiN and HfO₂, relaxing the slabs in RPBE at its own volume raised them by 1, 5 and 19% (up to 0.65 eV), which closed under a fifth of that difference. A second search, twice as hard and from another seed, ended over 0.05 eV a cell above or below the first in 3 of 78 plain overlayers, and in 33 of 76 rebuilt layers. Those 33 differed by a median 3% of the mean reaction energy (0.04 eV), and four by over 10%. On the same structures and one k-point, VASP differed from our DFT code by a mean 0.7% in both 173 reaction energies (0.01 eV) and 100 removal energies (0.03 eV). Lower structures can still have been missed. A rebuilt layer's shift of levels depends on the structure that its search ended in, which all the methods share. In 76 such layers a second search moved it by a mean 22% (0.24 eV) in r²SCAN+rVV10, and by up to 2 eV, with a change of sign. It moved 78 plain overlayers' shifts by a mean 4%, and seven of those by 0.05 to 0.5 eV.", "lowest_structure_in_r²SCAN+rVV10": "Back bonds broken in the cell: 4. Added atoms that lie beneath a neighbour: 0. Atoms other than H, N, O, S and halogens that lie over 1.2 Å from the starting places that they best match: 1 In (up to 3.4 Å; 1 lifted by over 1.5 Å, and at most 1.6) and 1 P (up to 3.1 Å). New bonds among the surface's own atoms: 1 In–In, 2 P–P and 1 In–P.", "reaction_energies_eV (negative is downhill)": [{"reaction": "1/2 F₂(g) → F(surface)", "mean_from_the_starting_surface": {"r²SCAN+rVV10": -3.19, "RPBE": -2.9, "rev-vdW-DF2": -3.09, "HSE06": -3.02}, "methods_on_its_sign": "they agree"}, {"reaction": "F(g) → F(surface)", "mean_from_the_starting_surface": {"r²SCAN+rVV10": -4.05, "RPBE": -3.88, "rev-vdW-DF2": -4.26, "HSE06": -3.79}, "methods_on_its_sign": "they agree"}, {"reaction": "HF(g) → F(surface) + 1/2 H₂(g)", "mean_from_the_starting_surface": {"r²SCAN+rVV10": -0.38, "RPBE": -0.2, "rev-vdW-DF2": -0.38, "HSE06": -0.11}, "methods_on_its_sign": "they agree"}], "taking_off_an_atom": {"about": "The energy to take one atom of the surface into the gas, alone or with ligands from within 5 Å. PET-MAD-S ranked up to 12 unlike atoms that have enough within that reach, mostly with only their own and the nearest others, and DFT relaxed what the easiest of those left behind. That had no further search, so each value is an upper bound on its reaction's energy in this cell. A lone atom was taken from a modified site. Bonds and moves are net changes, since a like atom can drop into the hole. Only these products were tried.", "from_this_surface": [{"leaves_as": "InF(g)", "its_unpaired_electrons_in_r²SCAN+rVV10": 0, "energy_eV": {"r²SCAN+rVV10": 2.94, "RPBE": 1.85, "rev-vdW-DF2": 2.28, "HSE06": 2.62}, "methods_on_the_sign": "they agree", "bonds_cut": {"In–P": 2, "In–F": 1}, "its_ligands": "It had 1 of its 1 ligand already.", "atoms_tried": 4, "largest_move_of_the_rest_Å": 1.28}], "from_the_starting_surface": [{"leaves_as": "In(g)", "its_unpaired_electrons_in_r²SCAN+rVV10": 1, "energy_eV": {"r²SCAN+rVV10": 5.54, "RPBE": 4.17, "rev-vdW-DF2": 4.62, "HSE06": 5.3}, "methods_on_the_sign": "they agree", "bonds_cut": {"In–P": 3}, "net_bonds_gained_by_the_rest": {"P–P": 2, "In–P": -2}, "atoms_tried": 2, "largest_move_of_the_rest_Å": 1.55, "with_the_rest_in_its_lowest_known_form": {"about": "Another calculation reached a lower structure of the remaining atoms, by taking InO off the surface with added O (1 in the cell). Getting there from this one may take several hops, which weren't calculated.", "energy_eV": {"r²SCAN+rVV10": 5.02, "RPBE": 3.9, "rev-vdW-DF2": 4.41, "HSE06": 4.75}}}]}, "the_modified_layer": {"about": "All in r²SCAN+rVV10, as means over each group. For the surface's own atoms, two numbers are the values before and after the modification. Bonds are judged by distance. A back bond joins two of the starting surface's atoms, other than H and terminal groups, and counts as broken once it's 25% longer or another atom has gone into it. ICOHP (more negative for a stronger covalent bond, and not a bond energy) and the bond order ICOBI come from our DFT code's own, still provisional projection, and compare only between bonds of the same elements. Bader's charges are left out where their basins are in doubt. Löwdin's depend on the projection, and show only trends.", "added_atoms": [{"atoms": "1 F, bonded to 2 In", "height_over_those_Å": 0.72, "Bader_charge_e": -0.77, "Löwdin_charge_e": -0.51, "F–In": {"length_Å": 2.142, "ICOHP_eV": -3.29, "ICOBI": 0.35}}, {"atoms": "1 F, bonded to 1 In", "height_over_those_Å": 1.9, "Bader_charge_e": -0.73, "Löwdin_charge_e": -0.55, "F–In": {"length_Å": 1.951, "ICOHP_eV": -5.43, "ICOBI": 0.63}}], "lowest_and_highest_added_atom_over_the_starting_top_Å": [0.97, 2.85], "mean_distance_to_the_nearest_like_added_atom_Å": {"F": 3.15}, "the_surface's_atoms": [{"atoms": "1 In, bonded to 1 F of the added atoms", "rise_Å": 0.21, "Bader_charge_e": [0.87, 1.1], "change_of_Löwdin_charge_e": 0.12, "back_bonds_an_atom": {"before": 3.0, "kept": 3.0}, "kept_back_bonds": {"to": "P", "length_Å": [2.512, 2.548], "ICOHP_eV": [-4.89, -4.58], "ICOBI": [0.911, 0.814]}}, {"atoms": "1 lifted In, bonded to 2 F of the added atoms", "rise_Å": 1.6, "Bader_charge_e": [0.87, 1.47], "change_of_Löwdin_charge_e": 0.53, "back_bonds_an_atom": {"before": 3.0, "kept": 1.0, "broken": 2.0, "new": {"P": 1.0}}, "kept_back_bonds": {"to": "P", "length_Å": [2.509, 2.579], "ICOHP_eV": [-5.07, -4.35], "ICOBI": [0.967, 0.798]}}], "broken_back_bonds_in_the_cell": 4}, "levels_eV": {"about": "The edges are the highest filled and lowest empty levels on the mesh, from the vacuum over the top face. The whole slab's are often states of its untreated back, so the upper half's take only levels with a third or more of their weight above about the starting slab's middle, and can jump by 1 eV or more as a level crosses that share. They are a thin slab's, which may be surface states, and aren't the bulk's ionisation energy or electron affinity.", "edges": {"r²SCAN+rVV10": {"before": {"whole_slab": [-5.41, -4.01], "upper_half": [-5.41, -4.01]}, "after": {"whole_slab": [-5.85, -4.61], "upper_half": [-5.85, -4.61]}}, "HSE06": {"before": {"whole_slab": [-5.6, -3.83], "upper_half": [-5.6, -3.83]}, "after": {"whole_slab": [-6.06, -4.46], "upper_half": [-6.06, -4.46]}}}, "rise_of_the_vacuum_level_over_the_held_atoms'_potential": {"r²SCAN+rVV10": 0.63, "RPBE": 0.62, "rev-vdW-DF2": 0.64, "HSE06": 0.66}}, "other_structures": {"others_that_r²SCAN+rVV10_relaxed_to_within_0.01_to_0.2_eV_a_cell": 2, "some_with_other_sites_or_bonds (which needn't be the next lowest)": [{"r²SCAN+rVV10_energy_above_this_one_eV_a_cell": 0.15, "added_atoms": "1 F bonded to 1 In; 1 F bonded to 1 P. Broken bonds of the surface's own: 0."}, {"r²SCAN+rVV10_energy_above_this_one_eV_a_cell": 0.18, "added_atoms": "1 F bonded to 2 In; 1 F bonded to 2 In, with at least one of those over 0.6 Å above it. Broken bonds of the surface's own: 1. New ones: 1."}]}, "structure": {"about": "Relaxed in r²SCAN+rVV10, in Cartesian Å, and without its 36 deepest atoms.", "cell": [[12.486, 0.0, 0.0], [0.0, 11.772, 0.0], [0.0, 0.0, 28.0]], "added": ["F 1.34 9.45 13.63", "F 3.66 10.43 11.75"], "others": ["In 1.67 9.72 11.73", "P 6.25 1.66 10.81", "P 6.27 7.64 10.80", "P 10.40 7.61 10.80", "P 1.93 1.28 10.59", "P 2.03 7.45 10.50", "P 0.35 11.51 10.43", "In 4.23 0.20 10.34", "In 4.29 6.32 10.12", "In 8.32 6.36 10.10", "In 12.33 6.23 10.08", "In 8.44 0.80 9.90", "In 10.18 2.74 8.63", "In 6.14 2.96 8.60", "In 10.50 8.93 8.57", "In 1.95 2.80 8.57", "P 12.31 4.25 8.54", "P 8.40 10.38 8.54", "P 4.02 4.39 8.53", "In 6.32 8.88 8.52", "P 0.17 10.37 8.49", "P 8.25 4.45 8.48", "P 4.22 10.29 8.41", "In 2.16 8.81 8.28"]}, "run_times": ["r²SCAN+rVV10 relaxation of the starting surface in our DFT code, with other functionals' single points (60 atoms): 1,436 s on 16 vCPUs (AMD EPYC 9755).", "r²SCAN+rVV10 relaxations of a gas in our DFT code, with other functionals' single points, 6 runs (1 to 2 atoms): 29 to 1,851 s each on 8 vCPUs (AMD EPYC).", "relaxations with the treatment undone, on the learned potential PET-MAD-S (1.6): 33 s on 16 vCPUs (Intel Xeon 6975P-C).", "r²SCAN+rVV10 relaxations of the surfaces that products leave behind, in our DFT code, with other functionals' single points (59 atoms): 3,367 s on 16 vCPUs (AMD EPYC).", "HSE06 single points in our DFT code, from r²SCAN+rVV10's states (59 atoms): 3,872 s on 32 vCPUs (AMD EPYC 9755).", "basin hopping on the learned potentials PET-MAD-XS and PET-MAD-S (1.6), 2 runs (62 atoms): 642 to 650 s each on 16 vCPUs (AMD EPYC).", "r²SCAN+rVV10 relaxations of a coverage's candidates in our DFT code, with other functionals' single points, 2 runs (62 atoms): 1,484 to 3,730 s each on 16 vCPUs (AMD EPYC 9755, Intel Xeon).", "relaxations with a learned potential, and not DFT, 4 runs (62 atoms): 1 s each on one shared H100.", "r²SCAN+rVV10 relaxations of the surfaces that products leave behind, in our DFT code, with other functionals' single points (60 atoms): 1,864 s on 32 vCPUs (AMD EPYC 9755).", "HSE06 single points in our DFT code, from r²SCAN+rVV10's states (62 atoms): 73 s on one H100.", "a look for atoms to remove, on the learned potential PET-MAD-S (1.6): 14 s on 32 vCPUs (AMD EPYC 9755)."]}